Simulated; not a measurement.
{"formula": "Cs5Cu3I2Cl6", "space_group": "Cmcm", "property": "electric field gradients and quadrupole couplings", "method": {"name": "r²SCAN+rVV10", "program": "dft", "known_error": "In our tests on 74 crystals, 83 quadrupole couplings of various elements lay typically 10% from the measured ones, and within 25% four times in five, though small ones can be far off."}, "notes": ["The gradients are for atoms at rest. Vzz is the tensor's principal value of largest size. A coupling is the size of eQVzz/h, for the isotope's tabulated quadrupole moment Q (Stone, IAEA, INDC(NDS)-0833, 2021). A site's number counts its element's sites in the structure's order.", "Spin–orbit coupling is left out, which can move the gradients at and beside I. In our tests it moved some heavy elements' by next to nothing, and Bi's in Bi₂Se₃ by over half.", "The remaining notes are on the crystal's structure and ground state.", "r²SCAN+rVV10 puts Cu's and Ag's filled d levels too high, so such a compound's gap is typically 1 to 2 eV too narrow, and can close."], "caution": "Some of these results are doubtful; see the notes after them.", "structure": {"cell": {"a": 16.651, "b": 9.073, "c": 13.749}, "sites": [["Cs", "4c", 0, 0.1883, 0.25], ["Cs", "8e", 0.3491, 0, 0], ["Cs", "8g", 0.2, 0.8475, 0.25], ["Cu", "4c", 0, 0.6438, 0.25], ["Cu", "8e", 0.1028, 0, 0], ["I", "8f", 0, 0.1834, 0.5913], ["Cl", "8g", 0.114, 0.5075, 0.25], ["Cl", "16h", 0.1742, 0.1475, 0.1013]], "relaxed_in": "r²SCAN+rVV10", "starting_structure": "a measured one from the Crystallography Open Database"}, "values": {"sites": {"Cs1": {"Vzz_1e21_V_per_m2": -5.82, "asymmetry": 0.51, "isotope": "133Cs", "quadrupole_coupling_size_MHz": 0.483, "highest_NQR_line_MHz": 0.101}, "Cs2": {"Vzz_1e21_V_per_m2": 4.0, "asymmetry": 0.72, "isotope": "133Cs", "quadrupole_coupling_size_MHz": 0.332, "highest_NQR_line_MHz": 0.067}, "Cs3": {"Vzz_1e21_V_per_m2": -5.93, "asymmetry": 0.78, "isotope": "133Cs", "quadrupole_coupling_size_MHz": 0.492, "highest_NQR_line_MHz": 0.098}, "Cu1": {"Vzz_1e21_V_per_m2": -3.82, "asymmetry": 0.94, "Vzz_axis": "along a", "isotope": "63Cu", "quadrupole_coupling_size_MHz": 20.3, "highest_NQR_line_MHz": 11.5}, "Cu2": {"Vzz_1e21_V_per_m2": -4.43, "asymmetry": 0.74, "Vzz_axis": "at 32° to its shortest bond (to Cl)", "isotope": "63Cu", "quadrupole_coupling_size_MHz": 23.5, "highest_NQR_line_MHz": 12.8}, "I": {"Vzz_1e21_V_per_m2": 23.4, "asymmetry": 0.67, "isotope": "127I", "quadrupole_coupling_size_MHz": 390, "highest_NQR_line_MHz": 109}, "Cl1": {"Vzz_1e21_V_per_m2": 7.32, "asymmetry": 0.11, "isotope": "35Cl", "quadrupole_coupling_size_MHz": 14.5, "highest_NQR_line_MHz": 7.25}, "Cl2": {"Vzz_1e21_V_per_m2": 7.46, "asymmetry": 0.02, "isotope": "35Cl", "quadrupole_coupling_size_MHz": 14.7, "highest_NQR_line_MHz": 7.37}}}, "ground_state": {"method": "r²SCAN+rVV10", "program": "dft", "energy_above_hull_meV_per_atom": 0, "magnetic_order": "none"}, "notes_on_the_results": {"notes": ["By Löwdin's projections, Cu1's d orbitals hold 9.88 electrons, and dxy + dx²−y² − (dxz + dyz)/2 − dz² is +0.02, with z along the axis of Vzz; Cu2's d orbitals hold 9.89 electrons, and dxy + dx²−y² − (dxz + dyz)/2 − dz² is +0.02, with z along the axis of Vzz. These counts move charge from anions to cations, so they compare only between sites with like neighbours, and to about 0.03 electron. A positive imbalance makes Vzz more positive, but uneven p orbitals, which aren't counted, often outweigh it.", "Where the asymmetry is near 1, Vzz's sign and axis say little."]}, "run_times": {"this_property": ["r²SCAN+rVV10 single point with electric field gradients (32 atoms, 48 k-points): 39 s on 16 vCPUs (AMD EPYC).", "r²SCAN+rVV10 single point (32 atoms, 48 k-points): 52 s on 16 vCPUs (AMD EPYC).", "Together these used 24 vCPU-minutes."]}}